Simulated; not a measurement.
{"formula": "Rb2TeBr6", "space_group": "Fm-3m", "property": "relaxed structure and ground state", "method": {"name": "B3LYP", "program": "dft", "in_general": "The crystal is relaxed with density functional theory in a plane-wave PAW code, using B3LYP, a hybrid functional that was fitted to molecules, with a fifth of exact exchange, with spin. DFT starts from a learned potential's guess (PET-MAD or PET-OMat) where that lies near the starting structure, and from the starting structure too where the guess goes far. A few collinear magnetic orders are tried wherever a moment survives, and the relaxation keeps the starting symmetry unless such an order lowers it. All this is at 0 K, for perfectly ordered crystals, without zero-point energy, spin–orbit coupling, a Hubbard U or long-range dispersion forces. Here r²SCAN relaxes each crystal first and searches its magnetic orders. B3LYP then relaxes it again on a coarser k-mesh, and its energy is corrected to the usual mesh by the change that r²SCAN shows between the two. In HSE06, where we tested it, that leaves an error of about 2 meV per atom in an insulator, and up to 20 in a metal. Where both functionals give a crystal no moments and a gap of over 0.15 eV, and r²SCAN shows that the coarser mesh displaces its structure, that is corrected in the same way."}, "structure": {"cell": {"a": 11.263}, "sites": [["Rb", "8c", 0.25, 0.25, 0.25], ["Te", "4a", 0, 0, 0], ["Br", "24e", 0.2436, 0, 0]], "relaxed_in": "B3LYP", "starting_structure": "a calculated one from the Materials Project", "before_relaxation": {"space_group": "Fm-3m", "cell": {"a": 11.128}, "sites": [["Rb", "8c", 0.25, 0.25, 0.25], ["Te", "4a", 0, 0, 0], ["Br", "24e", 0.2457, 0, 0]]}}, "values": {"volume_Å3_per_atom": 39.69, "density_g_per_cm3": 3.62, "formation_energy_eV_per_atom": -1.118, "band_gap_eV": 3.12, "least_direct_gap_eV": 3.32, "magnetic_order": "none"}, "notes_on_the_results": {"notes": ["Relaxed Rb₂TeBr₆: space group Fm-3m, 9 atoms in the primitive cell, 39.69 Å³ per atom, 3.62 g/cm³", "Neighbours: Rb has 12 Br at 3.98 Å [RbBr₁₂ cuboctahedron]. Te has 6 Br at 2.74 Å [TeBr₆ octahedron]. Br has 1 Te at 2.74 Å and 4 Rb at 3.98 Å.", "Formation energy: −1.118 eV per atom, from bcc Rb (space group Im-3m), trigonal Te (space group P3_121) and solid Br₂ (space group Cmce).", "Magnetism: no moments.", "r²SCAN had relaxed the crystal to 35.71 Å³ per atom.", "Band gap (B3LYP): 3.12 eV, indirect, from W to L. The least direct gap is 3.32 eV, at L. On this structure r²SCAN's gap is 2.32 eV, and its least direct gap is 2.51 eV."]}, "run_times": {"this_calculation": ["The learned potential PET-MAD, first guess at the structure, which DFT may not use (9 atoms): 13 s on 4 vCPUs (AMD EPYC).", "r²SCAN single point, 3 runs (9 atoms): from 4 s (16 k-points) to 5 s (5×5×5 k-mesh) on 4 vCPUs (AMD EPYC), summing to 14 s.", "r²SCAN relaxation, 2 runs (9 atoms): 5 s (5×5×5 k-mesh, 2 steps) and 7 s (3×3×3 k-mesh, 5 steps) on 4 vCPUs (AMD EPYC).", "B3LYP relaxation (9 atoms, 16 k-points, 5 steps): 16 s on 16 vCPUs (AMD EPYC).", "r²SCAN single point with band energies, 2 runs (9 atoms, 3×3×3 k-mesh): 5 s (bands at 13 k-points) and 12 s (bands at 22 k-points) on 4 vCPUs (Intel Xeon).", "B3LYP single point with band energies (9 atoms, 3×3×3 k-mesh, bands at 2 k-points): 21 s on 16 vCPUs (AMD EPYC).", "Together these used 14 vCPU-minutes."]}}